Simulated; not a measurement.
{"formula": "GeSi3", "space_group": "P-4m2", "property": "a dopant's or impurity's charge states, levels and formation energy", "of": {"defect": "Li on Si's site", "site": ["Si", "2g", 0, 0.5, 0.2549]}, "series": ["Guests on Si's site in GeSi3 (P-4m2)", "Li on Si's site in different crystals"], "results": {"r²SCAN": {"method": {"name": "r²SCAN supercell at one k-point, searched from several starting structures in PBEsol, corrected for its size, and set against HSE06's band edges, with the energies of the states that are stable or nearly so from a larger supercell of 96 atoms at four k-points", "program": "VASP 6.6.1 for the supercells and the alignment of the band edges, and our DFT code for the host's permittivities, gap in HSE06 and competing phases, with our own scripts for the search, the relaxations and the size correction", "known_error": "As it's run here, against 16 measured levels of s and p elements on a site (12 in Si or Ge), this method was 0.09 eV off on average, or 7% of the gap (34% at worst), where guessing mid-gap is 31% off. That passed our mark. It gave no value for 2 more. For impurities of all sorts it missed our pass mark in Ge, since it lacked over a fifth of the levels and it often mistook the change from one guest to another: 29 levels were 24% of the gap off on average, and mostly too high. The tests of the method as it's run here weren't blind: the calculation, and our rules for which values count, were refined after results on those cases had been seen, though nothing was fitted to them. Formation energies were checked only for 8 interstitial 3d metals in Si, and were 0.43 eV (16%) from measured ones on average, and mostly too low.", "formation_energies": "They are VASP's, all shifted by under 0.01 eV, which is our DFT code's difference from it on single points at a charge of 0, each with its own elements. That is because VASP's PAW files here are lighter."}, "values": {"host_band_gap_in_HSE06_eV": 0.92, "stable_charges": [0, -1, -2], "transition_levels": [{"charges": "0/-1", "above_valence_band_eV": 0.67, "below_conduction_band_eV": 0.25}, {"charges": "-1/-2", "above_valence_band_eV": 0.77, "below_conduction_band_eV": 0.15}], "formation_energy_with_fermi_level_at_valence_band_top_eV": {"+1": 3.33, "0": 3.27, "-1": 3.94, "-2": 4.72, "-3": 6.26}, "formation_energy_with_fermi_level_in_mid_gap_eV": 3.27, "growth_for_these_energies": {"favours_the_defect": "most", "chemical_potentials_from_elements_at_0_K_eV": {"Li": -0.6, "Si": 0.0}, "in_equilibrium_with": ["the phases into which the crystal would decompose, in its place", "elemental Ge", "elemental Si", "solid LiGe from the Materials Project"]}, "unpaired_electrons": {"0": 1, "-1": null, "-2": 1}, "capture_of_a_carrier": {"check_of_the_relaxation_energy": {"method": "r²SCAN in VASP, on its own structures, corrected for each cell's size", "in_the_first_supercell_at_one_k_point_eV": 0.16, "in_96_atoms_with_four_k_points_eV": 0.17}, "charge_before": -1, "captures": "hole", "zero_phonon_line_eV": 0.67, "relaxation_energy_eV": 0.16, "mean_phonon_energy_meV": 27, "huang_rhys_factor": 5.8, "classical_barrier_to_nonradiative_capture_eV": 0.43, "emission_peak_if_radiative_eV": 0.52, "emission_width_at_300_K_eV": 0.22}}, "bader_charges": {"method": "Bader's partition of r²SCAN's density in our DFT code, on VASP's structures and spins, in units of e. They are usually much smaller than formal charges.", "doubt": "For this defect, or for many in silicon, our DFT code warned of the partition, or left some electrons in basins without a nucleus. So all these charges may be far off.", "by_the_cell's_charge": {"0": {"guest": 0.83, "atom_that_it_replaces": 0.17, "nearest_neighbours": [{"element": "Ge", "count": 2, "mean_charge": -0.41, "in_the_perfect_crystal": -0.37}, {"element": "Si", "count": 2, "mean_charge": -0.17, "in_the_perfect_crystal": 0.05}]}, "−1": {"guest": 0.82, "atom_that_it_replaces": 0.17, "nearest_neighbours": [{"element": "Ge", "count": 2, "mean_charge": -0.43, "in_the_perfect_crystal": -0.37}, {"element": "Si", "count": 2, "mean_charge": 0.09, "in_the_perfect_crystal": 0.05}]}, "−2": {"guest": 0.81, "atom_that_it_replaces": 0.17, "nearest_neighbours": [{"element": "Ge", "count": 2, "mean_charge": -0.46, "in_the_perfect_crystal": -0.37}, {"element": "Si", "count": 2, "mean_charge": 0.15, "in_the_perfect_crystal": 0.05}]}}}, "second_code": {"method": "Our DFT code repeated the stable states in r²SCAN as single points on VASP's structures and spins, with its own PAW files and its own energies of the elements. It then searched each for a lower electronic state, with the spin free and the atoms held. The structures, the band edges, any change in a larger supercell and any hydrogen-like estimate are taken from the first calculation, so those aren't checked.", "levels_above_valence_band": {"(0/−1)": {"VASP_eV": 0.67, "dft_eV": 0.67, "difference_as_percent_of_the_gap": -0.6}, "(−1/−2)": {"VASP_eV": 0.77, "dft_eV": 0.76, "difference_as_percent_of_the_gap": -1.6}}, "formation_energy_from_the_elements_in_mid_gap": {"VASP_eV": 2.67, "dft_eV": 2.67, "difference_as_percent": 0.1}, "search_by_charge": {"0": "It found no state more than 0.05 eV lower.", "−1": "It found no state more than 0.05 eV lower.", "−2": "It found no state more than 0.05 eV lower."}}, "g0w0": {"method": "Our DFT code ran G₀W₀ from r²SCAN, without spin–orbit coupling, on the host's own cell, with a k-mesh of 4×4×3, and on the defect's closed shells, with the supercell's 48 sites and one k-point. A closed shell's quasiparticle gives the level with the atoms held, and our own code corrects that for the cell's size, taking its charge as a point. VASP's energy of the relaxation that follows is added where an electron leaves, and subtracted where one arrives. A level that takes several electrons at once is the mean of its steps. These levels weren't converged in the cell's size or checked against measurements, and a d or f level can depend strongly on the functional from which G₀W₀ starts.", "host's_gap_eV": 1.05, "levels": {"(−1/−2)": {"r²SCAN's_level_as_percent_of_HSE06's_gap": 84, "G₀W₀'s_level_above_its_valence_band_eV": 0.86, "as_percent_of_its_gap": 82, "steps": [{"from_charge": -1, "to_charge": -2, "G₀W₀'s_level_with_the_atoms_held_eV": 1.17, "r²SCAN's_relaxation_energy_eV": 0.13, "change_in_a_larger_supercell_eV": -0.18}]}}}}, "HSE06": {"method": {"name": "HSE06 supercell at one k-point, with the atoms relaxed from where r²SCAN left them after a search in PBEsol, and corrected for its size, with r²SCAN's changes of energy in a larger supercell of 96 atoms at four k-points", "program": "Our DFT code, after the semilocal runs in VASP 6.6.1, with our own scripts for the search, the relaxations and the size correction", "known_error": "As it's run here, against 18 measured levels of s and p elements on a site (13 in Si or Ge), this method was 0.08 eV off on average, or 9% of the gap (36% at worst), and mostly too high, where guessing mid-gap is 32% off. That passed our mark. For impurities of all sorts it missed our pass mark in Ge, since it lacked over a fifth of the levels and it often mistook the change from one guest to another: 30 levels were 24% of the gap off on average, and mostly too high. The tests of the method as it's run here weren't blind: the calculation, and our rules for which values count, were refined after results on those cases had been seen, though nothing was fitted to them."}, "values": {"host_band_gap_eV": 0.91, "stable_charges": [1, 0, -1, -2], "transition_levels": [{"charges": "+1/0", "above_valence_band_eV": 0.1, "below_conduction_band_eV": 0.82}, {"charges": "0/-1", "above_valence_band_eV": 0.61, "below_conduction_band_eV": 0.31}, {"charges": "-1/-2", "above_valence_band_eV": 0.71, "below_conduction_band_eV": 0.2}], "capture_of_a_carrier": {"check_of_the_relaxation_energy": {"method": "r²SCAN in VASP, on its own structures, corrected for each cell's size", "in_the_first_supercell_at_one_k_point_eV": 0.16, "in_96_atoms_with_four_k_points_eV": 0.17}, "charge_before": -1, "captures": "hole", "zero_phonon_line_eV": 0.61, "relaxation_energy_eV": 0.2, "mean_phonon_energy_meV": 30, "huang_rhys_factor": 6.7, "classical_barrier_to_nonradiative_capture_eV": 0.2, "emission_peak_if_radiative_eV": 0.41, "emission_width_at_300_K_eV": 0.25}}}, "DD-RSH-CAM": {"method": {"name": "DD-RSH-CAM supercell at one k-point, with the atoms relaxed from where r²SCAN left them after a search in PBEsol, and corrected for its size, with r²SCAN's changes of energy in a larger supercell of 96 atoms at four k-points", "program": "Our DFT code, after the semilocal runs in VASP 6.6.1, with our own scripts for the search, the relaxations and the size correction", "known_error": "As it's run here, against 16 measured levels of s and p elements on a site (13 in Si or Ge), this method was 0.10 eV off on average, or 10% of the gap (42% at worst), and mostly too high, where guessing mid-gap is 31% off. That passed our mark. It gave no value for 2 more. For impurities of all sorts it missed our pass mark in Ge, since it lacked over a fifth of the levels and it often mistook the change from one guest to another: 30 levels were 23% of the gap off on average, and mostly too high. The tests of the method as it's run here weren't blind: the calculation, and our rules for which values count, were refined after results on those cases had been seen, though nothing was fitted to them."}, "values": {"host_band_gap_eV": 0.86, "stable_charges": [0, -1, -2], "further_charges_may_be_stable": true, "transition_levels": [{"charges": "0/-1", "above_valence_band_eV": 0.57, "below_conduction_band_eV": 0.29}, {"charges": "-1/-2", "above_valence_band_eV": 0.74, "below_conduction_band_eV": 0.13}], "capture_of_a_carrier": {"check_of_the_relaxation_energy": {"method": "r²SCAN in VASP, on its own structures, corrected for each cell's size", "in_the_first_supercell_at_one_k_point_eV": 0.16, "in_96_atoms_with_four_k_points_eV": 0.17}, "charge_before": -1, "captures": "hole", "zero_phonon_line_eV": 0.57, "relaxation_energy_eV": 0.18, "mean_phonon_energy_meV": 26, "huang_rhys_factor": 6.8, "classical_barrier_to_nonradiative_capture_eV": 0.21, "emission_peak_if_radiative_eV": 0.39, "emission_width_at_300_K_eV": 0.24}}}}, "formation_energy_from_the_elements_in_mid_gap": {"about": "The guest comes from its element at 0 K, and any atom that it replaces returns to its own, so no compound limits their chemical potentials. The Fermi level is in the middle of HSE06's gap, and each method has its own lowest charge there. The elements have r²SCAN's structures and magnetic orders in each method, but for weak moments and moves worth under 0.05 eV, and any change that r²SCAN found in a larger supercell is added in each. Unless it's noted otherwise, the r²SCAN and rev-vdW-DF2 values are VASP's, shifted by our DFT code's difference from it on single points in r²SCAN. The HSE06 value comes from the same code and supercells as its levels, with no dispersion forces. The rev-vdW-DF2 value comes from single points in VASP on r²SCAN's structures and spins, at each charge within 0.5 eV of the lowest in r²SCAN. HSE06's and rev-vdW-DF2's formation energies haven't been checked against measurements.", "r²SCAN": {"program": "VASP, shifted towards our DFT code", "charge": 0, "energy_eV": 2.67}, "HSE06": {"program": "our DFT code", "charge": 0, "energy_eV": 2.92, "by_charge_with_fermi_level_at_valence_band_top_eV": {"+1": 2.82, "0": 2.92, "−1": 3.52, "−2": 4.24}}, "rev-vdW-DF2": {"program": "VASP, shifted towards our DFT code", "charge": 0, "energy_eV": 2.31}, "agreement": {"on_the_sign": "they agree", "spread_eV": 0.61, "spread_as_percent_of_the_mean_size": 23}}, "explaining_quantities": {"about": "These are for the first supercell, and the charges that came out stable, except those whose energy is only an estimate. Each functional relaxes from the last one's structure, and stops once it's predicted to gain under 8 meV more (16 in r²SCAN, after its first step), so distances may be a few hundredths of an Å off its own minimum, or still the last one's. One k-point can split bonds that should be equal, by as much as 6% for a soft centre in a narrow gap, and so a splitting of that size doesn't show a real distortion. A guest's move off its site may be false too. Orbitals are Kohn–Sham ones at the supercell's one k-point, which misses the band edges, and count from that functional's own valence-band top with no correction for the cell's charge, so they aren't transition levels. The nearest atoms needn't all be bonded.", "host_band_edges_on_r²SCAN's_structure_with_the_mean_potentials_aligned": {"r²SCAN": {"valence_band_top_eV": 0.0, "conduction_band_bottom_eV": 0.57}, "HSE06": {"valence_band_top_eV": -0.23, "conduction_band_bottom_eV": 0.69}}, "host_static_permittivity_in_r²SCAN_principal_values": [12.4, 12.4, 12.4], "r²SCAN": {"moments_and_shares": "within VASP's atomic spheres", "nearest_atoms_of_the_replaced_atom_Å": {"Si": [2.36, 2.36], "Ge": [2.39, 2.39]}, "by_charge": {"0": {"nearest_atoms_Å": {"Si": [2.36, 2.44], "Ge": [2.47, 2.69]}, "guest_off_its_site_Å": 0.48, "largest_move_of_a_host_atom_Å": 0.33, "the_cell's_moment_μB": 1, "moment_on_the_guest_μB": 0.05, "highest_filled_orbital": {"eV": -0.03, "percent_on_the_guest": 8}, "lowest_empty_orbital": {"eV": 0.45, "percent_on_the_guest": 6}}, "-1": {"is_settled": false, "nearest_atoms_Å": {"Si": [2.34, 2.34], "Ge": [2.42, 2.63]}, "guest_off_its_site_Å": 0.32, "the_cell's_moment_μB": 0, "highest_filled_orbital": {"eV": 0.08, "percent_on_the_guest": 9}, "lowest_empty_orbital": {"eV": 0.53, "percent_on_the_guest": 3}}, "-2": {"nearest_atoms_Å": {"Si": [2.36, 2.36], "Ge": [2.41, 2.42]}, "guest_off_its_site_Å": 0.07, "largest_move_of_a_host_atom_Å": 0.1, "the_cell's_moment_μB": 1, "moment_on_the_guest_μB": 0.03, "highest_filled_orbital": {"eV": 0.31, "percent_on_the_guest": 4}, "lowest_empty_orbital": {"eV": 0.7, "percent_on_the_guest": 5}}}}, "HSE06": {"moments_and_shares": "Hirshfeld's and Voronoi's, in our DFT code", "nearest_atoms_of_the_replaced_atom_Å": {"Si": [2.36, 2.36], "Ge": [2.39, 2.39]}, "by_charge": {"+1": {"nearest_atoms_Å": {"Si": [2.49, 2.5], "Ge": [2.58, 2.71]}, "guest_off_its_site_Å": 0.46, "largest_move_of_a_host_atom_Å": 0.34, "the_cell's_moment_μB": 2, "moment_on_the_guest_μB": 0.15, "highest_filled_orbital": {"eV": -0.27, "percent_on_the_guest": 8}, "lowest_empty_orbital": {"eV": 0.7, "percent_on_the_guest": 12}}, "0": {"nearest_atoms_Å": {"Si": [2.36, 2.45], "Ge": [2.48, 2.71]}, "guest_off_its_site_Å": 0.46, "largest_move_of_a_host_atom_Å": 0.35, "the_cell's_moment_μB": 1, "moment_on_the_guest_μB": 0.07, "highest_filled_orbital": {"eV": -0.07, "percent_on_the_guest": 10}, "lowest_empty_orbital": {"eV": 0.77, "percent_on_the_guest": 11}}, "-1": {"nearest_atoms_Å": {"Si": [2.34, 2.34], "Ge": [2.42, 2.63]}, "guest_off_its_site_Å": 0.31, "largest_move_of_a_host_atom_Å": 0.2, "the_cell's_moment_μB": 0, "highest_filled_orbital": {"eV": 0.05, "percent_on_the_guest": 11}, "lowest_empty_orbital": {"eV": 0.83, "percent_on_the_guest": 7}}, "-2": {"nearest_atoms_Å": {"Si": [2.35, 2.35], "Ge": [2.42, 2.43]}, "guest_off_its_site_Å": 0.07, "largest_move_of_a_host_atom_Å": 0.11, "the_cell's_moment_μB": 1, "moment_on_the_guest_μB": 0.05, "highest_filled_orbital": {"eV": 0.28, "percent_on_the_guest": 7}, "lowest_empty_orbital": {"eV": 1.02, "percent_on_the_guest": 8}}}}, "DD-RSH-CAM": {"moments_and_shares": "Hirshfeld's and Voronoi's, in our DFT code", "nearest_atoms_of_the_replaced_atom_Å": {"Si": [2.36, 2.36], "Ge": [2.39, 2.39]}, "by_charge": {"+1": {"is_settled": false, "nearest_atoms_Å": {"Si": [2.48, 2.5], "Ge": [2.57, 2.7]}, "guest_off_its_site_Å": 0.46, "largest_move_of_a_host_atom_Å": 0.34, "the_cell's_moment_μB": 2, "moment_on_the_guest_μB": 0.15, "highest_filled_orbital": {"eV": -0.25, "percent_on_the_guest": 8}, "lowest_empty_orbital": {"eV": 0.64, "percent_on_the_guest": 12}}, "0": {"nearest_atoms_Å": {"Si": [2.35, 2.44], "Ge": [2.47, 2.7]}, "guest_off_its_site_Å": 0.47, "largest_move_of_a_host_atom_Å": 0.34, "the_cell's_moment_μB": 1, "moment_on_the_guest_μB": 0.07, "highest_filled_orbital": {"eV": -0.07, "percent_on_the_guest": 10}, "lowest_empty_orbital": {"eV": 0.72, "percent_on_the_guest": 11}}, "-1": {"nearest_atoms_Å": {"Si": [2.33, 2.33], "Ge": [2.42, 2.62]}, "guest_off_its_site_Å": 0.31, "largest_move_of_a_host_atom_Å": 0.2, "the_cell's_moment_μB": 0, "highest_filled_orbital": {"eV": 0.03, "percent_on_the_guest": 11}, "lowest_empty_orbital": {"eV": 0.86, "percent_on_the_guest": 7}}, "-2": {"nearest_atoms_Å": {"Si": [2.35, 2.35], "Ge": [2.41, 2.42]}, "guest_off_its_site_Å": 0.07, "largest_move_of_a_host_atom_Å": 0.11, "the_cell's_moment_μB": 1, "moment_on_the_guest_μB": 0.05, "highest_filled_orbital": {"eV": 0.3, "percent_on_the_guest": 7}, "lowest_empty_orbital": {"eV": 1.01, "percent_on_the_guest": 8}}}}}, "structure": {"host": {"relaxed_in": "r²SCAN", "relaxed_by": "our DFT code", "cell": {"a": 3.886, "c": 5.493}, "sites": [["Ge", "1a", 0, 0, 0], ["Si", "1c", 0.5, 0.5, 0.5], ["Si", "2g", 0, 0.5, 0.2549]], "starting_structure": "an ordered model of a disordered alloy, made by putting other elements into a structure from the Materials Project or the Crystallography Open Database and relaxing it with the learned potential PET-OMat"}, "defect_in_r²SCAN": {"supercell_vectors_Å": [[-3.886, -7.771, -5.493], [3.886, -7.771, 5.493], [-7.771, 3.886, 5.493]], "the_16_nearest_atoms_from_the_guest_by_charge_Å": {"0": [["Si", 2.11, -0.33, 1.0], ["Si", -2.12, -0.34, 1.14], ["Ge", 0.1, 1.59, -1.89], ["Ge", 0.1, -2.05, -1.74], ["Si", -1.83, 1.64, 2.35], ["Si", 0.13, 3.47, -0.33], ["Si", 2.11, 1.6, 2.34], ["Si", -1.84, -2.29, 2.38], ["Si", 2.13, -2.23, 2.36], ["Si", -3.87, -0.31, -0.37], ["Si", 4.02, -0.3, -0.3], ["Si", -1.85, 1.65, -3.21], ["Ge", 0.15, 1.63, 3.72], ["Si", 0.14, -4.06, -0.34], ["Si", -1.83, 3.56, 0.97], ["Si", 2.08, 1.63, -3.18]], "-1, not settled": [["Si", -2.0, -0.31, 1.16], ["Si", 2.0, -0.27, 1.18], ["Ge", 0.0, 1.65, -1.77], ["Ge", -0.01, -2.06, -1.63], ["Si", 0.0, 3.51, -0.18], ["Si", -1.98, 1.63, 2.5], ["Si", 1.97, 1.66, 2.52], ["Si", 1.99, -2.17, 2.52], ["Si", -1.99, -2.19, 2.53], ["Si", 3.9, -0.25, -0.13], ["Si", -3.92, -0.27, -0.14], ["Si", 0.01, -4.0, -0.17], ["Si", -1.98, 1.7, -3.05], ["Si", 1.97, 1.7, -3.05], ["Si", 1.94, -2.18, -2.99], ["Si", -1.97, -2.21, -2.99]], "-2": [["Si", 1.97, 0.05, 1.3], ["Si", -1.97, 0.02, 1.3], ["Ge", 0.0, 1.88, -1.51], ["Ge", 0.0, -1.87, -1.54], ["Si", 0.03, -3.77, -0.07], ["Si", 1.99, -1.87, 2.63], ["Si", -1.97, -1.88, 2.63], ["Si", 0.0, 3.82, -0.08], ["Si", -1.98, 1.94, 2.63], ["Si", 1.98, 1.95, 2.64], ["Si", -3.89, 0.01, -0.03], ["Si", 3.89, 0.04, 0.0], ["Si", 1.95, -1.93, -2.88], ["Si", -1.94, -1.95, -2.9], ["Si", 1.94, 1.98, -2.89], ["Si", -1.93, 1.99, -2.89]]}}}, "notes": {"on all the methods": ["Charges from +1 to −3 were calculated, in a supercell of 48 atoms whose images lie 10.3 Å apart. There, at one mean-value k-point, away from Γ, VASP relaxed 78 defect structures with PBEsol, and then, with r²SCAN, the best at each charge that the defect held. A relaxation stops, often at its first step in the second functional, once it is predicted to gain under 4 meV more in the first or 8 meV in the second (16 after its first step), and that gain is counted. One that runs out of steps may have up to 50 meV left. The size correction (after Kumagai and Oba) uses a static permittivity of 12.4. Of the structures in PBEsol, 32 began from random distortions on the reported site, at charges of +1, 0, −1 and −2. Where PBEsol left other forms near the best there, the lowest few were relaxed in r²SCAN too. Last, four in PBEsol began from the best structure of a nearby charge. That stage found no clearly lower state that is counted. Since the first supercell's size can decide between close structures, four more of them, at charges of 0 and −1, were relaxed in r²SCAN in a larger one too. No clearly lower state came of that. Each of two sites of Si had its own search through the charges. The numbers here are for the site Si2, on which the defect costs least in r²SCAN, to within 0.05 eV, at a charge of 0.", "The levels on the other site are only for information, and are from r²SCAN's energies in the first supercell, counted from HSE06's valence-band top. On Si1 it costs 0.62 eV more in mid-gap, and has (+1/0) at 0.19 eV; (0/−1) at 0.54 eV.", "Only the nearest neighbours are listed, so longer bonds may be left out.", "An element's sites are numbered in the order in which the structure lists them.", "Every value leaves out spin–orbit coupling, which in r²SCAN narrows the host's gap by 0.04 eV (7%).", "The host was relaxed with its symmetry kept. On a coarser k-mesh that both codes took, VASP's gap with the supercell's PAW files differs from our DFT code's in HSE06 by +0.010 eV (+1.1%), and in DD-RSH-CAM by +0.031 eV (+3.5%).", "DD-RSH-CAM's share of exact exchange comes from the electronic permittivity in r²SCAN, and wasn't made self-consistent. Fitted to the screening in the random-phase approximation on r²SCAN's bands, its inverse range is 1.23 Å⁻¹.", "The search can still miss a lower structure. In 91 settled defects of a random sample, twelve further random starting structures at each charge that they held lowered the least energy at some Fermi level by over 0.1 eV in 11, in r²SCAN's first supercell. The median of those falls was 0.4 eV (17% of the gap), and the largest 1.9 eV. Counting unstable charges too, 27 of 424 states fell by over 0.1 eV. This record's values include no such further random structures.", "To scale any error here, 0.1 eV is 11% of this crystal's gap in HSE06. The tests and other runs of ours that the methods' notes cite mostly used earlier builds of the programs."], "on r²SCAN": ["Aligned by the mean electrostatic potential, HSE06's valence-band top lies 0.23 eV below r²SCAN's, and its conduction-band bottom 0.12 eV above r²SCAN's, whose gap is 0.57 eV with the supercell's settings. Unless it is said below, a deep level stays put while those edges move, so its depth changes by that edge's shift.", "With r²SCAN, VASP also relaxed the states that are stable or nearly so in a larger supercell, of 96 atoms whose images lie 13.5 Å apart, and corrected them likewise. That changed their energies by +0.33 eV at +1, +0.25 eV at 0, +0.35 eV at −1 and +0.16 eV at −2. In that cell they and the perfect crystal were last relaxed with four k-points in place of one, which by itself changed their energies by up to 0.10 eV, except that a state with a trapped or a widely spread carrier kept one, and takes that change from a state without it. The results include those changes, while the structures and the relaxation that follows a capture are the first cell's. Any other charge takes the change of the nearest one that was repeated. Counting from the valence-band top, the first cell alone gave (0/−1) at 0.58 eV. A still larger cell might move (−1/−2) and the formation energy by up to as much again, either way.", "Where one more hole or electron leaves the structure and the other spins much as they were, the number of such carriers that are taken to move with their band edge grows by at most one, and beyond the stable charges it doesn't fall. ", "No positive state was found to be stable in the gap (though the crossing (+1/0) lies only 0.06 eV inside the valence band).", "At a charge of −2, with one unpaired electron and 52% of the atoms' spin on two Ge, it has 2 Si at 2.36 Å and 2 Ge at 2.42 Å, where Si had 2 Si at 2.36 Å and 2 Ge at 2.39 Å. At a charge of −1, it has 2 Si at 2.34 Å and 2 Ge at 2.42 to 2.63 Å, where Si had 2 Si at 2.36 Å and 2 Ge at 2.39 Å, and lies 0.3 Å off the site. At a charge of 0, with one unpaired electron and 43% of the atoms' spin on one Si, it has 2 Si at 2.36 to 2.44 Å and 2 Ge at 2.47 to 2.69 Å, where Si had 2 Si at 2.36 Å and 2 Ge at 2.39 Å, and lies 0.5 Å off the site.", "These energies put the crystal 8 meV per atom above its competing phases of other formulas, which is within the functional's error, so it is taken as level with them, which narrows the chemical potentials' range or fixes them.", "At a charge of −1 the defect can capture a hole from the valence-band top, which frees 0.67 eV. The atoms then move, by 2.1 amu^½ Å in mass-weighted distance, and give 0.16 eV to phonons, so the emission peaks at 0.52 eV. By the forces that set off that motion, the phonons' mean energy is 27 meV, and so the Huang–Rhys factor is 5.8. That makes the band 0.15 eV wide at half its height in the cold, and 0.22 eV at 300 K. The two states' parabolas cross 0.43 eV up, which is the classical barrier to capture without light. Any error in HSE06's gap passes into these energies. Stiff modes rule the phonons' mean energy, so the Huang–Rhys factor is a lower bound. In our tests of an earlier version of this method in GaN, emission peaks were 0.15 to 0.9 eV too low, or 4 to 26% of its gap.", "The spin isn't settled, since in the first supercell, with two unpaired electrons the charge of −1 lies only about 0.12 eV higher than with none. That near the conduction-band bottom, and at so high a charge, (−1/−2) may not lie in the gap at all, given the error of the correction for the cell's size.", "At a charge of +1 and −3, where it isn't stable, the last carriers may be the band's own, which only so small a cell holds near the defect. The size correction reaches 1.8 eV in the first supercell, so the energy at a charge of −3 is less sure. The charge −1 is stable by only 0.05 eV, which is within this method's error, so it may not be stable at all.", "The chemical potentials rest on energies at 0 K in r²SCAN, by our DFT code, of the elements, the host and any competing phases, each relaxed within its symmetry and searched for lower magnetic states in small cells. Those phases were picked from lists of known and predicted crystals by earlier calculations and learned potentials' estimates, so one may have been missed. Unmeasured cells that seem to be only the host with a little of the guest weren't counted."], "on HSE06": ["Our DFT code then relaxed the perfect cell and seven of the defect's structures in HSE06, on the same lattice. The perfect cell's atoms hardly moved. The valence-band top and the gap of 0.91 eV are HSE06's by our DFT code for the crystal's own cell, whose atoms were relaxed likewise, but on a k-mesh and with its symmetry kept. That narrowed the gap by 0.01 eV.", "At each structure's end our DFT code searched for a lower electronic state, with the net spin free. The atoms were held in that search, so it can miss a state that is lower only once they have moved. For the states that count it found none more than 0.03 eV lower.", "With r²SCAN, VASP also relaxed the states that are stable or nearly so in a larger supercell, of 96 atoms whose images lie 13.5 Å apart, and corrected them likewise. That changed their energies by +0.33 eV at +1, +0.25 eV at 0, +0.35 eV at −1 and +0.16 eV at −2. In that cell they and the perfect crystal were last relaxed with four k-points in place of one, which by itself changed their energies by up to 0.10 eV, except that a state with a trapped or a widely spread carrier kept one, and takes that change from a state without it. HSE06 wasn't run in that cell, and its energies at those charges are given the same changes. A still larger cell might move a level by up to as much again, either way. Any other charge takes the change of the nearest one that was repeated.", "As the Fermi level rises through the gap, the defect's charge goes from +1 to 0, then −1, then −2. (+1/0) lies 0.10 eV above the valence-band top and 0.82 eV below the conduction-band bottom. (0/−1) lies 0.61 eV above the valence-band top and 0.31 eV below the conduction-band bottom. (−1/−2) lies 0.71 eV above the valence-band top and 0.20 eV below the conduction-band bottom.", "Counting from the valence-band top, the study from r²SCAN's energies, in HSE06's gap of 0.92 eV on r²SCAN's structure, has (0/−1) at 0.67 eV; (−1/−2) at 0.77 eV.", "At a charge of −2, with one unpaired electron and 44% of the atoms' spin on two Ge, it has 2 Si at 2.35 Å and 2 Ge at 2.42 Å, where Si had 2 Si at 2.36 Å and 2 Ge at 2.39 Å. At a charge of −1, it has 2 Si at 2.34 Å and 2 Ge at 2.42 to 2.63 Å, where Si had 2 Si at 2.36 Å and 2 Ge at 2.39 Å, and lies 0.3 Å off the site. At a charge of 0, with one unpaired electron and 43% of the atoms' spin on one Si, it has 2 Si at 2.36 to 2.45 Å and 2 Ge at 2.48 to 2.71 Å, where Si had 2 Si at 2.36 Å and 2 Ge at 2.39 Å, and lies 0.5 Å off the site. At a charge of +1, with two unpaired electrons and 46% of the atoms' spin on two Si, it has 2 Si at 2.50 Å and 2 Ge at 2.58 to 2.71 Å, where Si had 2 Si at 2.36 Å and 2 Ge at 2.39 Å, and lies 0.5 Å off the site.", "The defect's own relaxation in HSE06 gained 0.01 eV at +1, 0.01 eV at 0, 0.01 eV at −1, 0.00 eV at −2 and 0.00 eV at −3.", "At a charge of −1 the defect can capture a hole from the valence-band top, which frees 0.61 eV. The atoms then move, by 2.1 amu^½ Å in mass-weighted distance, and give 0.20 eV to phonons, so the emission peaks at 0.41 eV. By the forces that set off that motion, the phonons' mean energy is 30 meV, and so the Huang–Rhys factor is 6.7. That makes the band 0.18 eV wide at half its height in the cold, and 0.25 eV at 300 K. The two states' parabolas cross 0.20 eV up, which is the classical barrier to capture without light. Any error in HSE06's gap passes into these energies. Stiff modes rule the phonons' mean energy, so the Huang–Rhys factor is a lower bound. This hybrid's light, as it's calculated here, wasn't checked against measurement.", "That near the conduction-band bottom, and at so high a charge, (−1/−2) may not lie in the gap at all, given the error of the correction for the cell's size.", "The charge −1 is stable by only 0.05 eV, which is within this method's error, so it may not be stable at all. The level (+1/0) lies so near the valence-band top that the charge +1 may not be stable."], "on DD-RSH-CAM": ["Our DFT code then relaxed the perfect cell and seven of the defect's structures in DD-RSH-CAM, on the same lattice. The perfect cell's atoms hardly moved. The valence-band top and the gap of 0.86 eV are DD-RSH-CAM's by our DFT code for the crystal's own cell, whose atoms were relaxed likewise, but on a k-mesh and with its symmetry kept. That narrowed the gap by 0.03 eV. DD-RSH-CAM's share of exact exchange falls from 100% at short range to 8% at long range, which is the inverse of the crystal's electronic permittivity, and is half way between at 0.4 Å.", "A charge of +1 isn't counted, since its last carriers may belong to the host, and stay near the defect only in so small a cell. But it may be a real state of the defect.", "At each structure's end our DFT code searched for a lower electronic state, with the net spin free. The atoms were held in that search, so it can miss a state that is lower only once they have moved. For the states that count it found none more than 0.03 eV lower.", "With r²SCAN, VASP also relaxed the states that are stable or nearly so in a larger supercell, of 96 atoms whose images lie 13.5 Å apart, and corrected them likewise. That changed their energies by +0.33 eV at +1, +0.25 eV at 0, +0.35 eV at −1 and +0.16 eV at −2. In that cell they and the perfect crystal were last relaxed with four k-points in place of one, which by itself changed their energies by up to 0.10 eV, except that a state with a trapped or a widely spread carrier kept one, and takes that change from a state without it. DD-RSH-CAM wasn't run in that cell, and its energies at those charges are given the same changes. A still larger cell might move a level by up to as much again, either way. Any other charge takes the change of the nearest one that was repeated.", "As the Fermi level rises through the gap, the defect's charge seems to go from +1 to 0, then −1, then −2. (+1/0) isn't settled, and came out 0.07 eV above the valence-band top and 0.80 eV below the conduction-band bottom. (0/−1) lies 0.57 eV above the valence-band top and 0.29 eV below the conduction-band bottom. (−1/−2) lies 0.74 eV above the valence-band top and 0.13 eV below the conduction-band bottom.", "Counting from the valence-band top, the study from r²SCAN's energies, in HSE06's gap of 0.9 eV, has (0/−1) at 0.67 eV; (−1/−2) at 0.77 eV. That puts (0/−1) 0.25 eV and (−1/−2) 0.15 eV below HSE06's conduction-band bottom.", "At a charge of −2, with one unpaired electron and 43% of the atoms' spin on two Ge, it has 2 Si at 2.35 Å and 2 Ge at 2.42 Å, where Si had 2 Si at 2.36 Å and 2 Ge at 2.39 Å. At a charge of −1, it has 2 Si at 2.33 Å and 2 Ge at 2.42 to 2.62 Å, where Si had 2 Si at 2.36 Å and 2 Ge at 2.39 Å, and lies 0.3 Å off the site. At a charge of 0, with one unpaired electron and 41% of the atoms' spin on one Si, it has 2 Si at 2.35 to 2.44 Å and 2 Ge at 2.47 to 2.70 Å, where Si had 2 Si at 2.36 Å and 2 Ge at 2.39 Å, and lies 0.5 Å off the site. At a charge of +1, with two unpaired electrons and 44% of the atoms' spin on two Si, it has 2 Si at 2.49 Å and 2 Ge at 2.57 to 2.70 Å, where Si had 2 Si at 2.36 Å and 2 Ge at 2.39 Å, and lies 0.5 Å off the site.", "The defect's own relaxation in DD-RSH-CAM gained 0.01 eV at +1, 0.01 eV at 0, 0.01 eV at −1, 0.01 eV at −2 and 0.01 eV at −3.", "At a charge of −1 the defect can capture a hole from the valence-band top, which frees 0.57 eV. The atoms then move, by 2.2 amu^½ Å in mass-weighted distance, and give 0.18 eV to phonons, so the emission peaks at 0.39 eV. By the forces that set off that motion, the phonons' mean energy is 26 meV, and so the Huang–Rhys factor is 6.8. That makes the band 0.16 eV wide at half its height in the cold, and 0.24 eV at 300 K. The two states' parabolas cross 0.21 eV up, which is the classical barrier to capture without light. Any error in DD-RSH-CAM's gap passes into these energies. Stiff modes rule the phonons' mean energy, so the Huang–Rhys factor is a lower bound. This hybrid's light, as it's calculated here, wasn't checked against measurement.", "That near the conduction-band bottom, and at so high a charge, (−1/−2) may not lie in the gap at all, given the error of the correction for the cell's size.", "The charge −1 is stable by only 0.09 eV, which is within this method's error, so it may not be stable at all."]}, "run_times": ["HSE06 single point, with a search for lower states, in our DFT code, 2 runs (48 atoms): 77 to 311 s each on 8 vCPUs (AMD EPYC).", "HSE06 relaxation, with a search for lower states, in our DFT code, 8 runs (48 atoms): 35 to 634 s each on 8 vCPUs (AMD EPYC, Intel Xeon).", "HSE06 band edges of the host in our DFT code (4 atoms): 4 s on 16 vCPUs (AMD EPYC).", "HSE06 relaxation of the host's own cell in our DFT code (4 atoms): 11 s on 8 vCPUs (Intel Xeon).", "HSE06 band edges of the host in our DFT code (4 atoms): 14 s on 8 vCPUs (Intel Xeon).", "DD-RSH-CAM single point, with a search for lower states, in our DFT code, 2 runs (48 atoms): 107 to 185 s each on 8 vCPUs (Intel Xeon).", "DD-RSH-CAM relaxation, with a search for lower states, in our DFT code, 8 runs (48 atoms): 55 to 1,082 s each on 8 vCPUs (AMD EPYC, Intel Xeon).", "DD-RSH-CAM band edges of the host in our DFT code (4 atoms): 4 s on 16 vCPUs (AMD EPYC).", "DD-RSH-CAM relaxation of the host's own cell in our DFT code (4 atoms): 11 s on 8 vCPUs (AMD EPYC).", "DD-RSH-CAM band edges of the host in our DFT code (4 atoms): 12 s on 8 vCPUs (Intel Xeon).", "HSE06 single point of a reference in our DFT code, 2 runs (1 to 2 atoms): 7 s each on 8 vCPUs (AMD EPYC).", "r²SCAN single point, with a search for lower states, in our DFT code, 4 runs (48 atoms): 35 to 75 s each on 8 vCPUs (AMD EPYC, Intel Xeon).", "r²SCAN single point of a reference in our DFT code, 2 runs (1 to 2 atoms): 2 to 4 s each on 8 vCPUs (AMD EPYC).", "G₀W₀ of the host in our DFT code (4 atoms): 14 s on 16 vCPUs (Intel Xeon).", "G₀W₀ of a doped supercell in our DFT code (48 atoms): 53 s on 16 vCPUs (AMD EPYC)."]}